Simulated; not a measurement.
{"formula": "Ti3Pd4Zn4", "space_group": "Immm", "property": "magnetic ground state among collinear orders", "method": {"name": "r²SCAN", "program": "dft", "known_error": "On metals with no moment on V to Ni or in an f shell in our tests, it told rightly whether a magnet has a net moment or is an antiferromagnet in 4 of 7, gave moments to 7 of 18 that have no magnetic order, and made weak magnets' moments several times too large. Its competing phases and elements may have used any of our builds. Put on one zero, their energies agreed within 0.13 meV per atom in nine of ten, but about one magnetic run in fifty ended in another state."}, "notes": ["The moments are spins alone, and a site's is that within a sphere whose radius is about 0.4 of its atom's shortest bond.", "A label such as Ti2 counts that element's sites, in the structure's order."], "caution": "Some of these results are doubtful; see the notes after them.", "values": {"magnetic_order": "antiferromagnetic", "kind_of_order_is_decided_in_this_method": true, "net_moment_μB_per_formula_unit": 0.0, "site_moments_μB": {"Ti2": [0.43, -0.43]}, "list_of_orders": [{"order": "the ground state's order (spins opposed in none of the Ti2–Ti2 pairs at 3.22 Å, all at 3.28 Å, 1/4 at 7.30 Å and all at 8.48 Å)", "energy_meV_per_magnetic_atom": -7.3}, {"order": "spins opposed in none of the Ti2–Ti2 pairs at 3.22 Å, all at 3.28 Å, 1/4 at 7.30 Å and none at 8.48 Å", "energy_meV_per_magnetic_atom": -4.6}, {"order": "spins opposed in none of the Ti2–Ti2 pairs at 3.22 Å, none at 3.28 Å, half at 7.30 Å and none at 8.48 Å", "energy_meV_per_magnetic_atom": -1.8}, {"order": "spins opposed in none of the Ti2–Ti2 pairs at 3.22 Å, none at 3.28 Å, half at 7.30 Å and all at 8.48 Å", "energy_meV_per_magnetic_atom": -0.9}, {"order": "parallel spins (0.3 μB on Ti)", "energy_meV_per_magnetic_atom": 0}, {"order": "spins opposed in all of the Ti2–Ti2 pairs at 3.22 Å, none at 3.28 Å, 3/4 at 7.30 Å and all at 8.48 Å", "energy_meV_per_magnetic_atom": 0.4}]}, "structure": {"cell": {"a": 3.191, "b": 3.302, "c": 30.856}, "sites": [["Ti", "2a", 0, 0, 0], ["Ti", "4i", 0, 0, 0.3625], ["Pd", "4i", 0, 0, 0.1829], ["Pd", "4i", 0, 0, 0.4532], ["Zn", "4i", 0, 0, 0.0907], ["Zn", "4i", 0, 0, 0.2717]], "relaxed_in": "r²SCAN", "starting_structure": "a calculated one from the Alexandria database"}, "ground_state": {"method": "r²SCAN", "program": "dft", "energy_above_hull_meV_per_atom": 38}, "notes_on_the_results": {"notes": ["By their coarse meshes of k-points, the list's energies can be several meV off.", "Spins are parallel out to 3.19 Å, and opposed in all of the Ti2–Ti2 pairs at 3.30 Å and in all at 4.59 Å. The spins form (011) layers 0.9 to 2.4 Å apart, two up and two down. DFT often gives a metal weak moments that the real one lacks, so this one's may not be real.", "This is the lowest state found from 11 collinear starts. The list's distances and energies, per magnetic atom, are from rougher runs with fewer k-points, on the structure relaxed from parallel spins. With the two compared states relaxed and with the full k-points, this state lies 7.5 meV per magnetic atom below parallel spins. The list leaves out further states, from 0.0 up. The atoms that count as magnetic here are 2/3 of the Ti."]}}